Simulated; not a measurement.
{"formula": "Rh2FeAl", "space_group": "P4/mmm", "property": "magnetic ground state among collinear orders", "method": {"name": "r²SCAN", "program": "dft", "known_error": "On metals of V to Ni other than oxides and halides in our tests, it told rightly whether a magnet has a net moment or is an antiferromagnet in 82 of 96, made strong magnets' net moments 14% too large on average, and gave moments to 13 of 22 that have no magnetic order. Its competing phases and elements may have used any of our builds. Put on one zero, their energies agreed within 0.13 meV per atom in nine of ten, but about one magnetic run in fifty ended in another state."}, "notes": ["The moments are spins alone, and a site's is that within a sphere whose radius is about 0.4 of its atom's shortest bond.", "r²SCAN puts the magnetic metals Cr, Fe and Co too low in energy beside many of their compounds, so one that has been made can seem unstable, most of all where that element is among its competing phases.", "Plain r²SCAN's moments in the antiferromagnetic metals that we tested were about right where the measured ones are large, but 1 to 2 μB too high where those are about 2 μB or less. Plain r²SCAN also gives moments, small or large, to many metals that have no magnetic order."], "caution": "Some of these results are doubtful; see the notes after them.", "values": {"magnetic_order": "antiferromagnetic", "kind_of_order_is_decided_in_this_method": true, "net_moment_μB_per_formula_unit": 0.0, "site_moments_μB": {"Fe": [3.4, -3.4]}, "list_of_orders": [{"order": "the ground state's order (spins opposed in all of the Fe–Fe pairs at 2.98 Å and none at 4.23 Å)", "energy_meV_per_magnetic_atom": -41}, {"order": "parallel spins", "energy_meV_per_magnetic_atom": 0}, {"order": "spins opposed in none of the Fe–Fe pairs at 2.98 Å and all at 4.23 Å", "energy_meV_per_magnetic_atom": 5.0}, {"order": "spins opposed in half of the Fe–Fe pairs at 2.98 Å and none at 4.23 Å", "energy_meV_per_magnetic_atom": 22}]}, "structure": {"cell": {"a": 4.226, "c": 2.963}, "sites": [["Rh", "2e", 0, 0.5, 0.5], ["Fe", "1a", 0, 0, 0], ["Al", "1c", 0.5, 0.5, 0]], "relaxed_in": "r²SCAN", "starting_structure": "a calculated one from the Open Quantum Materials Database"}, "ground_state": {"method": "r²SCAN", "program": "dft", "energy_above_hull_meV_per_atom": 6}, "notes_on_the_results": {"notes": ["By their coarse meshes of k-points, the list's energies can be several meV off.", "The crystal lies 6 meV per atom above another structure of this formula, one from the Materials Project in space group Fm-3m.", "Spins are opposed in all of the Fe–Fe pairs at 2.96 Å and in none at 4.23 Å. The spins form alternating (001) layers, 3.0 Å apart.", "This is the lowest state found from 11 collinear starts. The list's distances and energies, per Fe, are from rougher runs with fewer k-points, on the structure relaxed from parallel spins. With the two compared states relaxed and with the full k-points, this state lies 47 meV per Fe below parallel spins. The list leaves out further states, from +60 up."]}}